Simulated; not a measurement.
{"formula": "Rh2CuSi", "space_group": "Fm-3m", "property": "Bader charges", "method": {"name": "r²SCAN, with Bader's analysis of the density", "program": "our DFT code", "known_error": "In our tests on over 100 crystals, our DFT code's and VASP's mean charges of an element differed by 0.01 e in the median, and by about 0.3 e at most, in perchlorates, where our DFT code's match a calculation with all the electrons."}, "notes": ["A Bader charge is not an oxidation state: in a salt it's usually smaller, and in an alloy it also counts how the atoms share the space.", "Our own script averages the atoms' charges, and gives any maximum of the density on a bond between two like atoms of a non-metal or metalloid to those atoms.", "Electrons between the atoms, as in an electride, count as an atom's unless the density has a maximum there."], "values": {"mean_charges_e": {"Rh": -0.53, "Cu": 0.28, "Si": 0.79}, "mean_basin_volumes_Å3": {"Rh": 15.0, "Cu": 9.6, "Si": 10.2}}, "structure": {"cell": {"a": 5.839}, "sites": [["Rh", "8c", 0.25, 0.25, 0.25], ["Cu", "4a", 0, 0, 0], ["Si", "4b", 0.5, 0.5, 0.5]], "relaxed_in": "r²SCAN", "starting_structure": "a calculated one from the Materials Project"}, "ground_state": {"method": "r²SCAN", "program": "our DFT code", "energy_above_hull_meV_per_atom": 0, "magnetic_order": "none"}, "run_times": {"this_property": ["Our DFT code, r²SCAN single point with Bader charges (4 atoms, 16×16×16 k-mesh): 10 s on 4 vCPUs (AMD EPYC)."]}}